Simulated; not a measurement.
{"formula": "HfTiO4", "space_group": "P2_12_12", "property": "Raman spectrum", "method": {"name": "harmonic modes at Γ, from force constants, Born charges and Raman tensors by perturbation theory in r²SCAN, with Placzek's formula for a powder's areas at 532 nm and 300 K, off resonance", "program": "The DFT code, with our own scripts for the modes, their symmetries and their areas", "known_error": "In our tests on 40 insulators, half of 110 measured Raman lines were met within 1.4%, and nine in ten within 7%; the line of largest area was the one that is measured strongest in 8 of 10 crystals (whose spectra we took from memory), and no efficiency was set against a measured one."}, "notes": ["Strongest means of largest area. Widths aren't calculated, and a narrow line may stand taller.", "Only a few kinds of bond are examined in naming a mode's motion, so it may also stretch others.", "Polar modes are given at their transverse frequencies, with only the Raman area that is scattered within about 15 cm⁻¹ of those. Their longitudinal and oblique waves scatter at other frequencies, and are left out of the lines, the total and the shares.", "The values leave out spin–orbit coupling.", "The remaining notes are on the crystal's structure and ground state.", "In a wide-gap oxide of Ti, V, Nb, Ta, Mo or W, the gap in r²SCAN is typically 0 to 15% below the measured edge of absorption, by our tests."], "caution": "Some of these results are doubtful; see the notes after them.", "structure": {"cell": {"a": 4.707, "b": 5.083, "c": 5.635}, "sites": [["Hf", "2a", 0, 0, 0.0805], ["Ti", "2b", 0, 0.5, 0.4276], ["O", "4c", 0.2192, 0.3393, 0.147], ["O", "4c", 0.2358, 0.8246, 0.3748]], "relaxed_in": "r²SCAN", "starting_structure": "a calculated one from the Materials Project"}, "values": {"lines_allowed_by_symmetry": 33, "strongest_line_cm-1": 409, "strongest_line_percent_of_area": 13, "strongest_line_efficiency_1e-9_per_cm_per_sr": 300, "total_efficiency_1e-9_per_cm_per_sr": 2400, "lines": [{"frequency_cm-1": 102, "symmetry": "B3", "area_percent_of_strongest": 41, "kinetic_energy_and_motion": "Ti 75%, Hf 23%"}, {"frequency_cm-1": 112, "symmetry": "A", "area_percent_of_strongest": 62, "kinetic_energy_and_motion": "Hf 88%"}, {"frequency_cm-1": 139, "symmetry": "B2", "area_percent_of_strongest": 3, "kinetic_energy_and_motion": "Ti 51%, Hf 45%"}, {"frequency_cm-1": 165, "symmetry": "B2", "area_percent_of_strongest": 22, "kinetic_energy_and_motion": "Hf 41%, Ti 32%, O 27%; stretches Ti–O"}, {"frequency_cm-1": 166, "symmetry": "B3", "area_percent_of_strongest": 8, "kinetic_energy_and_motion": "Hf 65%, O 31%"}, {"frequency_cm-1": 183, "symmetry": "B2", "area_percent_of_strongest": 16, "kinetic_energy_and_motion": "O 68%, Hf 25%"}, {"frequency_cm-1": 191, "symmetry": "B3", "area_percent_of_strongest": 7, "kinetic_energy_and_motion": "O 72%, Hf 18%"}, {"frequency_cm-1": 220, "symmetry": "B3", "area_percent_of_strongest": 4, "kinetic_energy_and_motion": "O 78%, Hf 16%"}, {"frequency_cm-1": 245, "symmetry": "B1", "area_percent_of_strongest": 8, "kinetic_energy_and_motion": "O 62%, Hf 32%"}, {"frequency_cm-1": 266, "symmetry": "B2", "area_percent_of_strongest": 4, "kinetic_energy_and_motion": "O 77%"}, {"frequency_cm-1": 272, "symmetry": "A", "area_percent_of_strongest": "<1", "kinetic_energy_and_motion": "Ti 49%, O 42%"}, {"frequency_cm-1": 303, "symmetry": "A", "area_percent_of_strongest": 60, "kinetic_energy_and_motion": "O 68%, Ti 32%"}, {"frequency_cm-1": 324, "symmetry": "B2", "area_percent_of_strongest": 30, "kinetic_energy_and_motion": "O 89%"}, {"frequency_cm-1": 326, "symmetry": "B3", "area_percent_of_strongest": 18, "kinetic_energy_and_motion": "O 66%, Ti 30%; stretches Ti–O"}, {"frequency_cm-1": 340, "symmetry": "B1", "area_percent_of_strongest": 9, "kinetic_energy_and_motion": "Ti 60%, O 37%"}, {"frequency_cm-1": 358, "symmetry": "A", "area_percent_of_strongest": 32, "kinetic_energy_and_motion": "O 91%"}, {"frequency_cm-1": 374, "symmetry": "B2", "area_percent_of_strongest": 30, "kinetic_energy_and_motion": "O 48%, Ti 48%; stretches Ti–O"}, {"frequency_cm-1": 409, "symmetry": "A", "area_percent_of_strongest": 100, "kinetic_energy_and_motion": "O 99%; stretches Ti–O and Hf–O"}, {"frequency_cm-1": 410, "symmetry": "B1", "area_percent_of_strongest": 34, "kinetic_energy_and_motion": "O 95%"}, {"frequency_cm-1": 420, "symmetry": "B3", "area_percent_of_strongest": 20, "kinetic_energy_and_motion": "O 91%; stretches Hf–O"}, {"frequency_cm-1": 427, "symmetry": "B1", "area_percent_of_strongest": 2, "kinetic_energy_and_motion": "O 96%; stretches Ti–O"}, {"frequency_cm-1": 444, "symmetry": "B3", "area_percent_of_strongest": 3, "kinetic_energy_and_motion": "O 50%, Ti 40%; stretches Hf–O and Ti–O"}, {"frequency_cm-1": 454, "symmetry": "B2", "area_percent_of_strongest": 23, "kinetic_energy_and_motion": "O 86%; stretches Hf–O"}, {"frequency_cm-1": 480, "symmetry": "B3", "area_percent_of_strongest": 6, "kinetic_energy_and_motion": "O 98%; stretches Hf–O and Ti–O"}, {"frequency_cm-1": 493, "symmetry": "A", "area_percent_of_strongest": 89, "kinetic_energy_and_motion": "O 98%; stretches Ti–O"}, {"frequency_cm-1": 498, "symmetry": "B1", "area_percent_of_strongest": 12, "kinetic_energy_and_motion": "O 90%"}, {"frequency_cm-1": 513, "symmetry": "B2", "area_percent_of_strongest": "<1", "kinetic_energy_and_motion": "O 81%, Ti 17%; stretches Ti–O and Hf–O"}, {"frequency_cm-1": 589, "symmetry": "A", "area_percent_of_strongest": 26, "kinetic_energy_and_motion": "O 98%; stretches Hf–O"}, {"frequency_cm-1": 604, "symmetry": "B2", "area_percent_of_strongest": 26, "kinetic_energy_and_motion": "O 98%; stretches Hf–O"}, {"frequency_cm-1": 630, "symmetry": "B3", "area_percent_of_strongest": 42, "kinetic_energy_and_motion": "O 90%; stretches Hf–O"}, {"frequency_cm-1": 656, "symmetry": "A", "area_percent_of_strongest": 39, "kinetic_energy_and_motion": "O 100%; stretches Hf–O and Ti–O"}, {"frequency_cm-1": 693, "symmetry": "B1", "area_percent_of_strongest": "<1", "kinetic_energy_and_motion": "O 100%; stretches Hf–O and Ti–O"}, {"frequency_cm-1": 800, "symmetry": "B1", "area_percent_of_strongest": 2, "kinetic_energy_and_motion": "O 98%; stretches Hf–O and Ti–O"}], "optical_modes_by_where_symmetry_allows_them": {"Raman": "8A", "Raman and infrared": "7B1 + 9B2 + 9B3"}, "mean_electronic_permittivity": 5.52}, "ground_state": {"method": "r²SCAN", "program": "dft", "energy_above_hull_meV_per_atom": 44, "magnetic_order": "none"}, "notes_on_the_results": {"notes": ["The line at 493 cm⁻¹ is 89% as strong as the strongest, so a small error could make them change places.", "A spectrum might not resolve the strongest and the line at 410.3 cm⁻¹. As one line, they would have an efficiency of 407 × 10⁻⁹ per cm and steradian, but only vibrations that symmetry makes equal count as one line here.", "In the vibration at 409 cm⁻¹, with the largest move of an atom taken as 0.1 Å, the first-order changes of length include −0.04 to +0.09 Å for Ti–O (1.89 to 2.06 Å long, and changing most at 2.01) and −0.07 to +0.02 Å for Hf–O (2.01 to 2.19 Å long, and changing most at 2.19).", "For the three strongest lines, the sites with at least 15% of the kinetic energy are: O2 (81%) and O1 (18%) in the A line at 409 cm⁻¹; O2 (65%) and O1 (33%) in the A line at 493 cm⁻¹; Hf (88%) in the A line at 112 cm⁻¹. An element's sites are numbered in the structure's order.", "A separate calculation of its harmonic spectrum, by frozen waves, found no imaginary mode at its own wavevectors.", "The remaining notes are on the crystal's structure and ground state.", "Another structure of this formula, one from the Materials Project in space group P1, lies 15 meV per atom below the crystal."]}, "run_times": {"this_property": ["r²SCAN DFPT Γ-point phonons, permittivity and Born charges with their ground state (12 atoms, 72 k-points, further k-points of its own for the field's response): 53 s on 4 vCPUs (AMD EPYC 9R45).", "r²SCAN DFPT Raman tensors and χ⁽²⁾ with their ground state (12 atoms, 36 k-points, 80-point k-mesh for the density and further k-points of its own for the field's response): 6 s on one H100 GPU.", "Together these used 3.5 vCPU-minutes and 6 s of an H100."]}}